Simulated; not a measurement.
{"formula": "LiLaTiO4", "space_group": "P4/nmm", "property": "effective masses", "method": {"name": "r²SCAN without spin–orbit coupling or phonons, as the bare bands' conductivity masses, averaged over each edge's carriers at 300 K", "program": "The DFT code and BoltzTraP2 26.3.1", "known_error": "We have no test on bands as narrow as its holes', whose masses depend strongly on the functional, and whose real carriers often hop as small polarons, while in our tests the electrons' masses of 12 semiconductors were 8% off HSE06's."}, "notes": ["A carrier's mass is the harmonic mean over directions.", "The distance to the next band is the least at one k-point, among the states within 0.1 eV of the edge.", "Values are capped at 50 mₑ. A heavier mass is only rough, and the interpolation's noise can make it far too light.", "Coordinates of k are in the reciprocal axes of the conventional cell.", "The remaining notes are on the crystal's structure and ground state.", "The gap in r²SCAN is typically 20 to 30% too narrow, by our tests."], "structure": {"origin_choice": 2, "cell": {"a": 3.746, "c": 12.233}, "sites": [["Li", "2a", 0.75, 0.25, 0], ["La", "2c", 0.25, 0.25, 0.3816], ["Ti", "2c", 0.25, 0.25, 0.7965], ["O", "2c", 0.25, 0.25, 0.5768], ["O", "2c", 0.25, 0.25, 0.9416], ["O", "4f", 0.75, 0.25, 0.2428]], "relaxed_in": "r²SCAN", "starting_structure": "a measured one from the Crystallography Open Database"}, "values": {"electron_mass_mₑ": 0.92, "electron_masses_by_direction_mₑ": {"in the ab plane": 0.62, "along c": "over 50"}, "electron_density_of_states_mass_mₑ": 2.5, "effective_density_of_conduction_states_at_300_K_per_cm3": 1e+20, "conduction_bottom_at": "Γ", "distance_to_the_next_conduction_band_eV": 0.0, "hole_mass_mₑ": 5.7, "hole_masses_by_direction_mₑ": {"in the ab plane": 4.0, "along c": 32}, "hole_density_of_states_mass_mₑ": 12, "effective_density_of_valence_states_at_300_K_per_cm3": 1.1e+21, "valence_top_at": "near k = (0.16, 0, 0)", "distance_to_the_next_valence_band_eV": 0.0}, "ground_state": {"method": "r²SCAN", "program": "dft", "energy_above_hull_meV_per_atom": 23, "magnetic_order": "none"}, "notes_on_the_results": {"notes": ["Electrons, whose edge lies at Γ: 0.62 mₑ in the ab plane and over 100000 along c, with a harmonic mean of 0.92. Their density-of-states mass, with all bands and valleys, is 2.53 mₑ. Two bands meet at the edge."]}, "run_times": {"this_property": ["r²SCAN single point with band energies, 2 runs (14 atoms, 50 k-points): 8 s (bands at 1 k-point) and 15 s (bands at 44 k-points) on 4 vCPUs (AMD EPYC).", "r²SCAN single point with band energies, 4 runs (14 atoms, 50 k-points): from 10 s (bands at 210 k-points) to 15 s (bands at 320 k-points) on 16 vCPUs (AMD EPYC), summing to 48 s.", "BoltzTraP2, band interpolation and Boltzmann transport (14 atoms, 7 bands, 465 irreducible k-points): 6 s on 4 vCPUs (AMD EPYC).", "Together these used 15 vCPU-minutes."]}}